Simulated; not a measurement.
{"formula": "YRhIr2B", "space_group": "P4/mmm", "property": "plasma frequency and Fermi velocity", "method": {"name": "r²SCAN", "program": "The DFT code and BoltzTraP2 26.3.1", "known_error": "In our tests on 28 metals, its plasma frequencies missed the measured ones by 13% in the median and were mostly too high, most of all in the magnets Fe and FeSn, at 1.7 and 2.6 times the measured."}, "notes": ["BoltzTraP2 interpolated the bands from 252 irreducible k-points. The sums over the Fermi surface are at 300 K, without spin–orbit coupling. The plasma frequency is Drude's, unscreened. All electrons are taken to have one mean free path λ, which isn't calculated. Correlations that make electrons heavier are left out."], "structure": {"cell": {"a": 4.178, "c": 4.22}, "sites": [["Y", "1a", 0, 0, 0], ["Rh", "1c", 0.5, 0.5, 0], ["Ir", "2e", 0, 0.5, 0.5], ["B", "1d", 0.5, 0.5, 0.5]], "relaxed_in": "r²SCAN", "starting_structure": "a calculated one from the Alexandria database"}, "values": {"plasma_frequency_eV": 3.82, "rms_fermi_velocity_1e5_m_per_s": 3.78, "resistivity_times_mean_free_path_1e-16_ohm_m2": 13.3, "lowest_plasma_frequency_eV": 3.8, "highest_plasma_frequency_eV": 3.86, "resistivity_times_mean_free_path_along_best_axis_1e-16_ohm_m2": 12.8, "resistivity_times_mean_free_path_along_worst_axis_1e-16_ohm_m2": 13.5}, "ground_state": {"method": "r²SCAN", "program": "dft", "energy_above_hull_meV_per_atom": 10, "magnetic_order": "none"}, "notes_on_the_results": {"notes": ["The plasma frequency is 3.80 eV in the ab plane and 3.86 along c, with a root mean square of 3.82. On their own k-mesh, these sums have 0.58 states per eV and atom at the Fermi level.", "The resistivity times λ is 13.5 × 10⁻¹⁶ Ω m² in the ab plane and 12.8 along c, with a harmonic mean of 13.3."]}, "run_times": {"this_property": ["r²SCAN single point with band energies, 3 runs (5 atoms, 588 k-points): from 8 s (bands at 105 k-points) to 15 s (bands at 320 k-points) on 4 vCPUs (AMD EPYC), summing to 33 s.", "BoltzTraP2, band interpolation and Boltzmann transport, 2 runs (5 atoms, 5 bands): 8 s (105 irreducible k-points) and 8 s (252 irreducible k-points) on 4 vCPUs (AMD EPYC).", "Together these used 3.3 vCPU-minutes."]}}